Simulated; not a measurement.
{"material": "amorphous SiO₂/largely crystalline HfO₂ with an oxide layer of 75% V and 25% Sr", "family": "dipole layers between amorphous silica and largely crystalline hafnia", "design": {"dopant": "V", "codopant": "Sr", "share": 25}, "added_cations_1e14_per_cm2": {"Sr": 1.81, "V": 5.44}, "method": "Learned potentials made this structure. NEP89 quenched the two films, and PET-MAD relaxed them, and then, with every mass set to 25 u, melted the middle of the stack at 5000 K, held it at 3200 K for 4.5 ps, cooled it to 1400 K in 9 ps and then to 100 K, and relaxed it. r²SCAN at 500 eV (PAW, Γ point, dipole correction) then relaxed it for up to 12 steps, towards 0.12 eV/Å. Atoms tagged 0 stayed where the potentials put them, and those tagged 2 moved as one body. The undoped stacks' and crystalline oxides' values were calculated beforehand in the DFT code, with the same PAW files. A threshold shift is the vacuum step of a blank, which is the same stack with a layer of HfO₂, less this stack's.", "check_against_measurements": "This method missed its check: for six elements, differences between mean shifts were 0.32 V off, where 0.25 was allowed and predicting no change gives 0.44. That supports a large change's direction, and not its size. The other quantities are unchecked. Measured with Sr alone, in other stacks: the most negative of five caps of unknown dose (Kirsch et al., Applied Physics Letters, 2008), whose shifts were 0.25 to 0.6 V in size (Sivasubramani et al., VLSI Symposium 2007). No measured shift was compared for V.", "limits": "There is no silicon channel, gate metal or fixed charge, and the layer was put at the interface by hand. The potentials have no explicit long-range electrostatics. PET-MAD's energies favour large dipoles more than r²SCAN's do, so it probably exaggerates differences between layers. The slab's free faces can set its gap. The melt's height is fixed by an assumed volume for each oxide, which the added thickness mostly repeats.", "note": "This is one small glass. Its step scatters from glass to glass by 0.6 to 1.2 V, depending on the layer, so only the mean of many is a prediction. A state's shares are as the DFT code divides it among the atoms, and another division would give other shares.", "zero_of_the_shifts": "The blank only adds HfO₂ to HfO₂, which should shift nothing, yet its vacuum step lies 0.26 ± 0.05 V from that of the stack with no layer, for an unknown cause. So the zero of these shifts is unsure by about that much, and those from the blank were mostly more negative than the measured ones.", "threshold_shift_of_all_cells_V": {"mean": -0.378, "standard_error": 0.071, "cells": 126, "mean_from_the_stack_with_no_layer": -0.111}, "r2SCAN": {"vacuum_step_hafnia_less_silica_eV": -1.688, "slab_gap_eV": 1.971, "highest_filled_state_shares": {"O": 0.95, "Si": 0.01, "Hf": 0.01, "V": 0.02, "Sr": 0.0}, "lowest_empty_state_shares": {"O": 0.24, "Si": 0.0, "Hf": 0.03, "V": 0.73, "Sr": 0.0}, "threshold_shift_V": 0.139, "largest_force_left_eV_per_angstrom": 0.239, "dopants": {"Sr": {"effective_coordination_number": 5.33, "oxygen_bond_angstrom": 2.611, "share_of_its_oxygens_on_Si": 0.33, "share_of_its_oxygens_on_Hf": 0.67}, "V": {"effective_coordination_number": 3.86, "oxygen_bond_angstrom": 1.726, "share_of_its_oxygens_on_Si": 0.09, "share_of_its_oxygens_on_Hf": 0.65}}, "Si_O_Si_bridges": 44, "oxygens_on_one_Si": 8, "O_O_bonds": 0}, "structure_from_the_learned_potentials": {"cell_angstrom": [10.5, 10.5, 30.0], "elements": "O O Si O O O O O O O Si O O O Si Si O O Si Si O O Si Si O O Si O Si Si O Si Si Si Si Si O Si Si O Si O Si O O O O O Si O O O O O O Si O O O O O O O Si O O Si O O O O O Hf O O Hf O O O O O Hf Hf Hf O Hf O O O O Hf O O O Hf O O Hf Hf O O O O O O O Hf O O O Hf Hf Hf O O O O O O O O Hf O O O Hf Hf Hf O Hf O Hf O O Hf O O O O Hf Hf Hf O O V O V V O O O O O O O O O V O Sr V O O O O O O V Sr", "tags": "0101110100101101000010010111110001110000000001010000111101111101111110002112122122111122222122111122112112122111211221212211211212222112112212211111111111111111111111111", "positions_angstrom": [[8.918, 8.432, 8.448], [5.048, 1.947, 12.787], [9.775, 1.052, 7.215], [8.116, 10.323, 10.152], [9.731, 8.291, 10.883], [5.636, 0.389, 10.902], [4.837, 8.443, 8.046], [7.52, 7.318, 13.299], [6.283, 1.078, 8.662], [0.777, 1.049, 6.627], [6.483, 8.105, 12.349], [5.702, 6.305, 5.618], [1.005, 0.284, 11.039], [4.825, 6.48, 9.977], [7.134, 6.383, 6.49], [2.311, 9.814, 11.282], [3.78, 4.45, 5.363], [2.109, 9.531, 5.502], [1.842, 8.138, 6.344], [5.511, 2.351, 8.017], [10.276, 6.809, 13.031], [2.535, 3.349, 7.317], [4.111, 5.93, 6.014], [8.692, 3.449, 10.528], [6.579, 3.515, 7.794], [1.658, 8.418, 11.808], [0.446, 1.433, 10.026], [3.007, 5.846, 11.842], [0.364, 7.43, 11.647], [8.454, 8.742, 10.012], [4.159, 5.885, 7.638], [8.142, 3.76, 7.516], [2.794, 3.078, 8.886], [0.701, 3.385, 13.78], [1.812, 4.955, 11.227], [5.069, 3.559, 13.047], [8.94, 2.442, 6.915], [2.239, 0.499, 6.2], [9.228, 8.556, 6.858], [8.087, 7.658, 6.088], [5.133, 6.892, 8.481], [8.111, 5.044, 6.491], [3.501, 2.99, 6.052], [4.367, 2.756, 9.085], [4.866, 2.257, 6.542], [10.095, 2.611, 10.759], [2.849, 6.98, 5.695], [5.207, 4.482, 11.701], [3.508, 9.333, 8.376], [3.264, 0.193, 7.482], [6.653, 6.576, 8.033], [2.259, 8.384, 7.913], [7.127, 8.131, 10.806], [0.709, 6.069, 10.801], [1.338, 3.859, 12.35], [4.998, 0.346, 12.37], [0.204, 7.961, 6.4], [2.36, 4.289, 9.861], [7.494, 2.336, 10.664], [5.146, 7.179, 12.366], [3.422, 10.397, 12.341], [9.594, 1.014, 16.192], [8.663, 4.085, 9.027], [6.934, 0.913, 10.129], [3.22, 9.609, 9.935], [8.515, 4.656, 11.584], [4.563, 5.97, 11.478], [1.827, 1.884, 9.333], [9.694, 3.939, 13.998], [9.102, 10.183, 6.606], [2.8, 1.732, 5.27], [9.939, 0.973, 8.835], [10.346, 8.058, 24.304], [7.168, 10.087, 19.011], [8.488, 5.278, 21.001], [6.846, 2.811, 24.306], [1.516, 5.199, 20.884], [1.599, 4.104, 24.678], [3.346, 1.335, 22.916], [5.208, 10.367, 21.038], [10.344, 9.31, 22.72], [3.346, 2.809, 24.304], [4.966, 1.256, 19.505], [0.03, 9.109, 20.597], [10.375, 10.478, 19.161], [8.724, 5.635, 13.29], [8.596, 1.665, 24.73], [3.346, 6.586, 22.918], [6.847, 6.585, 22.918], [8.594, 9.354, 24.678], [8.596, 5.473, 23.205], [8.608, 10.427, 21.096], [10.347, 6.588, 22.914], [1.595, 1.663, 24.728], [1.592, 1.278, 19.202], [8.588, 2.707, 20.9], [3.287, 10.43, 19.19], [10.304, 3.8, 20.549], [3.346, 8.059, 24.305], [5.096, 1.663, 24.73], [1.608, 10.443, 21.081], [2.589, 6.841, 15.32], [10.346, 1.337, 22.917], [3.378, 2.506, 19.106], [1.01, 9.528, 15.566], [5.097, 6.913, 24.73], [3.117, 4.852, 15.698], [6.845, 9.309, 22.721], [10.345, 4.06, 22.724], [6.238, 4.944, 18.942], [6.909, 8.961, 20.58], [8.592, 1.174, 19.499], [6.847, 8.058, 24.305], [1.784, 7.917, 20.464], [5.133, 7.196, 17.867], [5.092, 4.104, 24.679], [8.593, 4.105, 24.68], [5.124, 5.212, 21.14], [6.846, 1.336, 22.918], [5.024, 2.705, 20.972], [8.598, 6.913, 24.73], [5.096, 0.223, 23.205], [7.393, 7.225, 19.176], [1.52, 2.686, 20.71], [3.346, 4.059, 22.72], [3.329, 3.948, 20.595], [6.72, 3.789, 20.61], [1.595, 0.224, 23.203], [1.788, 5.08, 17.414], [5.096, 5.474, 23.206], [5.095, 9.353, 24.678], [8.595, 0.224, 23.205], [6.846, 4.058, 22.722], [5.083, 7.881, 20.373], [3.372, 9.088, 20.644], [1.594, 9.354, 24.676], [6.818, 2.215, 19.232], [3.507, 5.633, 19.28], [3.346, 9.308, 22.721], [10.346, 2.809, 24.306], [1.452, 6.304, 18.935], [1.595, 5.474, 23.206], [1.595, 6.913, 24.73], [4.056, 3.051, 16.346], [0.633, 0.769, 15.729], [5.94, 9.579, 12.994], [8.829, 6.67, 19.827], [6.649, 4.638, 15.486], [3.872, 4.123, 13.935], [0.824, 1.788, 14.224], [8.76, 7.894, 21.104], [10.175, 7.621, 19.125], [5.275, 5.497, 15.849], [3.689, 9.201, 16.022], [5.28, 0.834, 17.556], [10.184, 2.484, 18.912], [5.668, 1.052, 15.093], [2.303, 8.342, 16.105], [8.088, 5.538, 15.442], [5.967, 9.275, 16.401], [5.418, 2.049, 16.349], [6.498, 4.0, 13.857], [6.843, 3.216, 16.493], [1.51, 1.369, 17.087], [2.023, 7.886, 17.738], [1.438, 4.1, 15.034], [10.026, 5.244, 19.052], [5.165, 6.294, 19.217], [10.132, 3.906, 16.747]]}, "structure_after_r2SCAN": {"cell_angstrom": [10.5, 10.5, 30.0], "elements": "O O Si O O O O O O O Si O O O Si Si O O Si Si O O Si Si O O Si O Si Si O Si Si Si Si Si O Si Si O Si O Si O O O O O Si O O O O O O Si O O O O O O O Si O O Si O O O O O Hf O O Hf O O O O O Hf Hf Hf O Hf O O O O Hf O O O Hf O O Hf Hf O O O O O O O Hf O O O Hf Hf Hf O O O O O O O O Hf O O O Hf Hf Hf O Hf O Hf O O Hf O O O O Hf Hf Hf O O V O V V O O O O O O O O O V O Sr V O O O O O O V Sr", "tags": "0101110100101101000010010111110001110000000001010000111101111101111110002112122122111122222122111122112112122111211221212211211212222112112212211111111111111111111111111", "positions_angstrom": [[8.918, 8.432, 8.448], [5.216, 1.913, 12.864], [9.775, 1.052, 7.215], [8.14, 10.308, 10.166], [9.841, 8.316, 10.844], [5.682, 0.404, 10.894], [4.837, 8.443, 8.046], [7.678, 7.487, 13.4], [6.283, 1.078, 8.662], [0.777, 1.049, 6.627], [6.603, 8.064, 12.337], [5.702, 6.305, 5.618], [1.044, 0.305, 11.046], [4.888, 6.517, 9.992], [7.134, 6.383, 6.49], [2.37, 9.862, 11.284], [3.78, 4.45, 5.363], [2.109, 9.531, 5.502], [1.842, 8.138, 6.344], [5.511, 2.351, 8.017], [10.368, 6.9, 13.037], [2.535, 3.349, 7.317], [4.111, 5.93, 6.014], [8.74, 3.454, 10.523], [6.579, 3.515, 7.794], [1.753, 8.464, 11.836], [0.464, 1.435, 10.018], [3.17, 5.811, 11.826], [0.47, 7.478, 11.644], [8.528, 8.74, 10.011], [4.159, 5.885, 7.638], [8.142, 3.76, 7.516], [2.794, 3.078, 8.886], [0.965, 3.473, 13.847], [1.937, 4.97, 11.237], [5.328, 3.54, 12.972], [8.94, 2.442, 6.915], [2.239, 0.499, 6.2], [9.228, 8.556, 6.858], [8.087, 7.658, 6.088], [5.133, 6.892, 8.481], [8.111, 5.044, 6.491], [3.501, 2.99, 6.052], [4.367, 2.756, 9.085], [4.866, 2.257, 6.542], [10.145, 2.629, 10.756], [2.849, 6.98, 5.695], [5.407, 4.398, 11.572], [3.508, 9.333, 8.376], [3.264, 0.193, 7.482], [6.653, 6.576, 8.033], [2.259, 8.384, 7.913], [7.242, 8.066, 10.812], [0.838, 6.1, 10.848], [1.51, 3.853, 12.361], [5.082, 0.338, 12.364], [0.204, 7.961, 6.4], [2.38, 4.3, 9.845], [7.55, 2.331, 10.668], [5.384, 6.999, 12.415], [3.488, 10.457, 12.336], [10.331, 1.168, 16.79], [8.663, 4.085, 9.027], [6.976, 0.919, 10.112], [3.253, 9.629, 9.934], [8.622, 4.663, 11.59], [4.725, 5.888, 11.456], [1.838, 1.879, 9.32], [9.982, 4.103, 14.051], [9.102, 10.183, 6.606], [2.8, 1.732, 5.27], [9.939, 0.973, 8.835], [11.526, 8.195, 24.102], [8.188, 10.351, 18.898], [9.61, 5.43, 20.846], [8.025, 2.947, 24.104], [2.683, 5.341, 20.701], [2.778, 4.24, 24.476], [4.526, 1.472, 22.714], [6.358, 10.51, 20.843], [11.524, 9.446, 22.518], [4.526, 2.946, 24.102], [6.227, 1.338, 19.211], [1.185, 9.277, 20.412], [11.603, 10.62, 18.98], [8.88, 5.661, 13.276], [9.776, 1.801, 24.528], [4.526, 6.722, 22.716], [8.027, 6.722, 22.716], [9.774, 9.49, 24.476], [9.776, 5.609, 23.003], [9.81, 10.558, 20.845], [11.527, 6.724, 22.712], [2.775, 1.799, 24.526], [2.798, 1.444, 19.045], [9.751, 2.835, 20.637], [4.446, 10.574, 18.993], [11.483, 3.915, 20.385], [4.526, 8.196, 24.103], [6.275, 1.8, 24.528], [2.787, 10.6, 20.891], [3.021, 6.844, 15.135], [11.525, 1.473, 22.715], [4.584, 2.642, 18.846], [1.593, 9.642, 15.62], [6.276, 7.05, 24.528], [3.59, 4.908, 15.564], [8.025, 9.445, 22.519], [11.525, 4.197, 22.522], [7.434, 5.121, 18.721], [8.036, 9.134, 20.393], [9.775, 1.296, 19.17], [8.027, 8.194, 24.103], [2.95, 8.074, 20.264], [6.311, 7.354, 17.623], [6.272, 4.24, 24.476], [9.772, 4.242, 24.478], [6.294, 5.331, 20.922], [8.026, 1.472, 22.716], [6.22, 2.807, 20.706], [9.778, 7.049, 24.528], [6.276, 0.359, 23.003], [8.522, 7.426, 19.049], [2.748, 2.833, 20.547], [4.525, 4.196, 22.518], [4.542, 4.067, 20.36], [7.891, 3.92, 20.378], [2.774, 0.36, 23.001], [2.704, 5.063, 17.403], [6.275, 5.61, 23.004], [6.275, 9.49, 24.476], [9.774, 0.361, 23.003], [8.025, 4.195, 22.52], [6.214, 8.021, 20.146], [4.535, 9.244, 20.444], [2.774, 9.49, 24.474], [8.01, 2.419, 18.918], [4.657, 5.798, 19.064], [4.526, 9.444, 22.519], [11.526, 2.946, 24.104], [2.542, 6.435, 18.834], [2.775, 5.61, 23.004], [2.774, 7.049, 24.528], [4.985, 2.861, 15.802], [1.219, 0.865, 15.875], [5.972, 9.512, 12.937], [9.943, 6.846, 19.729], [6.968, 4.614, 15.447], [4.133, 4.208, 13.773], [1.037, 1.88, 14.365], [9.9, 8.039, 20.995], [11.295, 7.773, 18.989], [5.609, 5.451, 15.957], [4.366, 9.168, 15.52], [6.286, 0.763, 17.247], [11.426, 2.661, 18.761], [6.786, 0.928, 14.734], [2.974, 8.404, 15.885], [8.275, 5.681, 15.344], [6.743, 9.047, 15.578], [6.356, 1.9, 15.983], [6.753, 4.061, 13.774], [7.601, 3.23, 16.31], [2.44, 1.444, 16.865], [3.058, 7.973, 17.53], [1.794, 4.178, 15.054], [11.099, 5.415, 18.957], [6.321, 6.461, 18.978], [10.647, 4.106, 16.816]]}, "run_times": ["melt and quench of 2 cells with the learned potential PET-MAD, 64 runs (169 atoms): 2,301 to 7,429 s each on 4 vCPUs (AMD EPYC, Intel Xeon).", "r²SCAN relaxation, 128 runs (169 atoms): 111 to 795 s each on 16 vCPUs (AMD EPYC, Intel Xeon).", "HSE06 single point, 4 runs (169 atoms): 723 to 1,147 s each on 16 vCPUs (AMD EPYC, Intel Xeon)."]}